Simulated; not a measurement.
{"formula": "Cs3As5O9", "space_group": "P31m", "property": "electric field gradients and quadrupole couplings", "method": {"name": "r²SCAN", "program": "dft", "known_error": "In our tests on 74 crystals, 83 quadrupole couplings of various elements lay typically 10% from the measured ones, and within 25% four times in five, though small ones can be far off."}, "notes": ["The gradients are for atoms at rest. Vzz is the tensor's principal value of largest size. A coupling is the size of eQVzz/h, for the isotope's tabulated quadrupole moment Q (Stone, IAEA, INDC(NDS)-0833, 2021). A site's number counts its element's sites in the structure's order.", "The remaining notes are on the crystal's structure and ground state.", "The gap in r²SCAN is typically 20 to 30% too narrow, by our tests."], "values": {"sites": {"Cs": {"Vzz_1e21_V_per_m2": 1.02, "asymmetry": 0.55, "isotope": "133Cs", "quadrupole_coupling_size_MHz": 0.084, "highest_NQR_line_MHz": 0.017}, "As1": {"Vzz_1e21_V_per_m2": -27.2, "asymmetry": 0.0, "Vzz_axis": "along c", "isotope": "75As", "quadrupole_coupling_size_MHz": 205, "highest_NQR_line_MHz": 102}, "As2": {"Vzz_1e21_V_per_m2": -34.9, "asymmetry": 0.23, "Vzz_axis": "at 32° to its shortest bond (to O)", "isotope": "75As", "quadrupole_coupling_size_MHz": 263, "highest_NQR_line_MHz": 132}, "O1": {"Vzz_1e21_V_per_m2": 9.07, "asymmetry": 0.25, "isotope": "17O", "quadrupole_coupling_size_MHz": 5.61, "highest_NQR_line_MHz": 1.66}, "O2": {"Vzz_1e21_V_per_m2": 11.3, "asymmetry": 0.51, "isotope": "17O", "quadrupole_coupling_size_MHz": 7.01, "highest_NQR_line_MHz": 2.01}}}, "structure": {"cell": {"a": 8.586, "c": 6.039}, "sites": [["Cs", "3c", 0.3703, 0, 0], ["As", "2b", "1/3", "2/3", 0.473], ["As", "3c", 0.7385, 0, 0.5046], ["O", "3c", 0.6822, 0, 0.2386], ["O", "6d", 0.1839, 0.7123, 0.629]], "relaxed_in": "r²SCAN", "starting_structure": "a measured one from the Crystallography Open Database"}, "ground_state": {"method": "r²SCAN", "program": "dft", "energy_above_hull_meV_per_atom": 0, "magnetic_order": "none"}, "notes_on_the_results": {"notes": ["By Löwdin's projections, As1's p orbital along the axis of Vzz holds 0.98 electrons, and the two across it 0.60 each on average; As2's p orbital along the axis of Vzz holds 0.97 electrons, and the two across it 0.62 each on average. These counts move charge from anions to cations, so they compare only between sites with like neighbours, and to about 0.03 electron. In our tests such counts followed large changes of a gradient, but not always those of about 10%."]}, "run_times": {"this_property": ["r²SCAN single point with electric field gradients (17 atoms, 96 k-points): 24 s on 4 vCPUs (AMD EPYC).", "r²SCAN single point (17 atoms, 96 k-points): 28 s on 4 vCPUs (AMD EPYC).", "Together these used 3.5 vCPU-minutes."]}}